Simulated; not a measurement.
{"material": "amorphous Hf₅₃Al₃₄Sr₁₃ oxynitride with 46% N", "nominal_atomic_percent": {"Al": 14.27, "Hf": 22.25, "N": 26.69, "O": 31.33, "Sr": 5.46}, "how_its_cells_were_made": "The learned potential PET-MAD-S 1.6 cooled 6 melts of about 98 atoms (starting temperature 4300 to 4500 K) at 94 to 99 K/ps, with its pressure corrected to DFT's, to 45% of their starting temperature, and then to 300 K in a few ps. VASP, in r²SCAN+rVV10 without spin, then relaxed each glass's atoms and volume at 0 K. Springs kept the hot anions from pairing. So fast a quench leaves more disorder than a real glass has, and the composition may really crystallise or unmix.", "cell": "Number 3 of 6. One cell's values scatter about the glass's.", "atoms_in_the_cell": {"Al": 14, "Hf": 22, "N": 26, "O": 31, "Sr": 5}, "structure": {"method": "A learned potential's quench, last relaxed in r²SCAN+rVV10 by our DFT code.", "cubic_cell_side_angstrom": 10.914, "positions_angstrom": {"Al": [[4.88, 0.52, 5.11], [9.61, 0.8, 6.45], [4.01, 10.63, 0.7], [10.36, 9.19, 8.71], [6.76, 6.29, 8.34], [7.77, 10.87, 8.41], [9.94, 6.11, 9.08], [5.12, 1.51, 2.54], [3.06, 9.86, 3.29], [2.82, 3.92, 8.45], [7.24, 5.3, 5.54], [8.59, 3.9, 7.67], [0.52, 7.73, 3.83], [0.07, 3.01, 9.61]], "Hf": [[0.73, 5.35, 1.12], [2.15, 5.92, 5.75], [1.46, 0.49, 9.03], [6.73, 4.15, 2.48], [9.8, 3.06, 1.74], [1.61, 8.14, 0.54], [9.8, 10.84, 0.68], [7.73, 4.9, 10.56], [6.76, 7.23, 2.48], [9.56, 7.53, 0.69], [6.85, 8.58, 10.15], [6.98, 1.35, 0.01], [7.75, 10.24, 3.21], [3.46, 6.82, 3.01], [4.37, 3.76, 4.93], [1.85, 9.48, 5.83], [5.88, 2.82, 7.58], [10.69, 0.0, 3.86], [4.29, 6.15, 10.64], [2.18, 2.06, 6.38], [7.44, 1.95, 5.0], [1.61, 7.23, 8.57]], "N": [[7.12, 5.7, 3.76], [2.36, 8.15, 4.01], [6.29, 3.69, 5.69], [2.67, 6.17, 1.25], [3.94, 3.2, 7.17], [10.7, 9.19, 10.62], [8.55, 2.28, 6.77], [9.74, 4.27, 9.02], [0.42, 6.52, 10.27], [9.41, 10.38, 7.68], [10.69, 1.27, 2.12], [8.29, 6.87, 9.6], [0.49, 3.48, 0.39], [6.17, 5.63, 1.0], [6.16, 0.62, 3.75], [8.8, 0.29, 4.75], [6.93, 4.41, 8.59], [5.54, 7.18, 9.36], [2.92, 7.75, 9.92], [4.95, 3.28, 2.97], [0.03, 9.09, 5.03], [1.51, 2.54, 8.42], [7.79, 8.43, 1.2], [7.79, 3.12, 0.7], [3.88, 5.74, 4.69], [0.18, 7.34, 2.05]], "O": [[0.14, 4.2, 2.82], [3.72, 0.42, 2.41], [6.7, 1.37, 8.91], [6.73, 9.46, 8.25], [8.16, 10.64, 10.17], [9.28, 5.45, 0.98], [4.98, 8.0, 2.81], [3.98, 9.94, 5.0], [5.32, 9.73, 10.84], [3.71, 4.52, 9.82], [1.17, 9.44, 8.19], [0.26, 1.36, 5.73], [8.79, 5.1, 6.36], [9.75, 9.77, 2.48], [1.79, 10.84, 4.07], [5.17, 1.33, 0.75], [8.33, 3.08, 3.48], [10.44, 7.49, 7.97], [2.89, 9.33, 1.54], [7.28, 8.53, 4.12], [0.44, 6.27, 4.88], [3.63, 1.78, 4.9], [7.96, 0.52, 1.55], [2.67, 7.77, 6.75], [1.98, 3.86, 5.33], [6.74, 6.65, 6.63], [2.0, 5.39, 7.75], [2.9, 0.16, 10.27], [10.7, 1.15, 10.0], [2.56, 0.21, 7.13], [5.94, 1.05, 6.39]], "Sr": [[2.04, 2.35, 2.33], [4.24, 9.46, 8.6], [5.19, 7.91, 5.43], [10.37, 3.95, 5.03], [8.85, 8.23, 6.12]]}}, "density": {"method": "The volume that VASP's r²SCAN+rVV10 gave after the learned potential's quench.", "known_error": "It was 4% from the measured density (root mean square) in 45 oxide glasses and dense films.", "g_per_cm3": 7.16}, "thermal_conductivity": {"method": "Calculated by the harmonic theory of Allen and Feldman, in r²SCAN+rVV10 without spin, by our plane-wave PAW DFT code. That relaxed the cell's atoms again at its volume, to 0.003 eV/Å, and found its force constants by perturbation theory, at 500 eV and Γ. They were interpolated to 4×4×4 wavevectors, with the long-ranged forces of the Born charges. A mode's diffusivity sums its couplings to the others by the heat flux, and we gave that sum's delta function a Gaussian's standard deviation of 1.2 meV, which is four spacings of the lower half of the modes. The modes have Bose–Einstein statistics, and the structure is frozen at every temperature. Anharmonicity, the long free paths of sound waves, any electrons' heat and a film's interfaces are left out.", "known_error": "It usually reads low, and it failed its check on films. For about 55 bulk oxide glasses at room temperature, it gave a median 0.8 of the measured value, and 0.65 to 1.1 for eight in ten. About a quarter of those were measured as diffusivities, which we multiplied by our own heat capacities. For 19 oxide and nitride films the median was 0.8 too, but that range was 0.5 to 1.6, and it predicted the changes between one laboratory's films no better than assuming none. In–Zn and In–Ga–Zn oxides read 0.45 to 0.75, and no oxide of Hf or Zr could be checked. Other temperatures are nearly unchecked, and the cold values can be much lower still, as Si₃N₄'s was at 100 K.", "at_300_k_w_per_m_k": 0.699, "along_x_y_and_z_at_300_k_w_per_m_k": [0.681, 0.703, 0.712], "by_temperature_w_per_m_k": {"100 K": 0.328, "150 K": 0.456, "200 K": 0.56, "250 K": 0.64, "300 K": 0.699, "400 K": 0.775, "500 K": 0.819, "600 K": 0.846}}, "dielectric_response": {"method": "Perturbation theory in r²SCAN+rVV10 by our DFT code, on a shifted 2×2×2 mesh, with the ions' part from the harmonic modes at Γ. One soft mode can dominate that part in a cell.", "known_error": "These weren't themselves checked against measurements. In 356 oxide cells both constants were a median 2% above those of a method in VASP, whose static constant erred by about 25% against measured oxides. That one was 1.6 to 1.8 times too high for five of nine films with much La or Zr, and only 0.4 to 0.6 of the four highest measured constants, those of Nb₂O₅, SrTa₂O₆, LaLuO₃ and a bismuth borate.", "electronic_dielectric_constant": 4.7, "static_dielectric_constant": 17.9, "mean_born_charges_e": {"Al": 2.78, "Hf": 4.45, "N": -2.93, "O": -2.39, "Sr": 2.65}}, "run_times": ["r²SCAN+rVV10 relaxation, perturbation theory with a field and Allen–Feldman sums in our DFT code (98 atoms): 751 s on 16 vCPUs (AMD EPYC)."]}